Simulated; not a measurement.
{"formula": "Bi4NiS7", "space_group": "C2/m", "property": "Bader charges", "method": {"name": "r²SCAN, with Bader's analysis of the density", "program": "our DFT code", "known_error": "In our tests on over 100 crystals, our DFT code's and VASP's mean charges of an element differed by 0.01 e in the median, and by about 0.3 e at most, in perchlorates, where our DFT code's match a calculation with all the electrons."}, "notes": ["Sites are numbered by element in the order of the structure's list, and are given only where an element's atoms differ by 0.05 e or more.", "A Bader charge is not an oxidation state: in a salt it's usually smaller, and in an alloy it also counts how the atoms share the space.", "Our own script averages the atoms' charges, and gives any maximum of the density on a bond between two like atoms of a non-metal or metalloid to those atoms.", "The values leave out spin–orbit coupling.", "The remaining notes are on the crystal's structure and ground state.", "Without spin–orbit coupling, the gap in r²SCAN of a compound of Pb, Bi or Po can be far wider than the real one, as it is in PbTe and Bi₂Te₃.", "With spin–orbit coupling a gap in r²SCAN is usually too narrow, so it needn't be nearer the real one than the gap without.", "r²SCAN can choose the wrong magnetic order, or give one to a crystal that really has none."], "structure": {"cell": {"a": 12.629, "b": 3.948, "c": 11.958, "beta": 104.12}, "sites": [["Bi", "4i", 0.12, 0, 0.4208], ["Bi", "4i", 0.3201, 0, 0.1583], ["Ni", "2a", 0, 0, 0], ["S", "2d", 0, 0.5, 0.5], ["S", "4i", 0.0289, 0, 0.8138], ["S", "4i", 0.2503, 0, 0.6388], ["S", "4i", 0.3594, 0, 0.9538]], "relaxed_in": "r²SCAN", "starting_structure": "a guess, made by putting other elements into another crystal's structure, and relaxing or resizing it with learned potentials"}, "values": {"mean_charges_e": {"Bi": 1.36, "Ni": 0.89, "S": -0.91}, "charges_of_unlike_sites_e": {"S1": -1.0, "S2": -0.87, "S3": -0.93, "S4": -0.88}, "mean_basin_volumes_Å3": {"Bi": 22.5, "Ni": 11.7, "S": 26.8}}, "ground_state": {"method": "r²SCAN", "program": "our DFT code", "energy_above_hull_meV_per_atom": 28, "magnetic_order": "antiferromagnetic"}, "run_times": {"this_property": ["Our DFT code, r²SCAN single point with Bader charges (24 atoms, 80 k-points, spin-polarised): 49 s on 16 vCPUs (AMD EPYC)."]}}